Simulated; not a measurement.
{"formula": "CoPt2Cu", "space_group": "R-3m", "property": "electric field gradients and quadrupole couplings", "method": {"name": "r²SCAN", "program": "dft", "known_error": "These runs use the DFT code's usual PAW data, as the ground state did."}, "notes": ["The gradients are for atoms at rest. Vzz is the tensor's principal value of largest size. A coupling is the size of eQVzz/h, for the isotope's tabulated quadrupole moment Q (Stone, IAEA, INDC(NDS)-0833, 2021).", "Spin–orbit coupling is left out, which can move the gradients at and beside Pt. In our tests it moved some heavy elements' by next to nothing, and Bi's in Bi₂Se₃ by over half.", "We haven't compared a gradient at Pt with measurement, so the known error doesn't cover it.", "The gradients are those of the magnetic state, whose order, uneven filling of the orbitals or slight distortion can give a site a gradient or an asymmetry that the structure's symmetry forbids. Where it makes a site's atoms differ, the largest is given. An NQR line leaves out the hyperfine field of that order, which would split it.", "The remaining notes are on the crystal's structure and ground state.", "r²SCAN puts the magnetic metals Cr, Fe and Co too low in energy beside many of their compounds, so one that has been made can seem unstable, most of all where that element is among its competing phases.", "r²SCAN can give a metal moments that are too large, or that the real one lacks, and can choose the wrong order."], "caution": "Some of these results are doubtful; see the notes after them.", "values": {"sites": {"Co": {"Vzz_1e21_V_per_m2": 2.73, "asymmetry": 0.0, "isotope": "59Co", "quadrupole_coupling_size_MHz": 27.7, "highest_NQR_line_MHz": 5.94}, "Pt": {"Vzz_1e21_V_per_m2": 7.44, "asymmetry": 0.0, "Vzz_axis": "along c"}, "Cu": {"Vzz_1e21_V_per_m2": -2.19, "asymmetry": 0.0, "isotope": "63Cu", "quadrupole_coupling_size_MHz": 11.7, "highest_NQR_line_MHz": 5.83}}}, "structure": {"cell": {"a": 2.708, "c": 25.597}, "sites": [["Co", "3a", 0, 0, 0], ["Pt", "6c", 0, 0, 0.2509], ["Cu", "3b", 0, 0, 0.5]], "relaxed_in": "r²SCAN", "starting_structure": "a calculated one from the Alexandria database"}, "ground_state": {"method": "r²SCAN", "program": "dft", "energy_above_hull_meV_per_atom": 60, "magnetic_order": "ferromagnetic"}, "notes_on_the_results": {"notes": ["By Löwdin's projections in the DFT code, Pt's d orbitals hold 9.03 electrons, and dxy + dx²−y² − (dxz + dyz)/2 − dz² is −0.14, with z along the axis of Vzz. These counts move charge from anions to cations, so they compare only between sites with like neighbours, and to about 0.03 electron. A positive imbalance makes Vzz more positive, but uneven p orbitals, which aren't counted, often outweigh it.", "The gradient at Pt is what is left of large parts that cancel.", "At Co and Cu, a coarser mesh of k-points may change the gradient by up to a quarter, or by 0.04 × 10²¹ V/m² where it is small.", "The remaining notes are on the crystal's structure and ground state.", "The crystal lies 60 meV per atom above another structure of this formula, one from Alexandria in space group P4/mmm."]}, "run_times": {"this_property": ["r²SCAN single point with electric field gradients (4 atoms, 21,296 k-points, spin-polarised): 2.9 min on 16 vCPUs (Intel Xeon).", "r²SCAN single point with electric field gradients on a coarser k-mesh as a check (4 atoms, 8,192 k-points, spin-polarised): 34 s on 16 vCPUs (Intel Xeon).", "r²SCAN single point (4 atoms, 5,776 k-points, spin-polarised): 53 s on 16 vCPUs (AMD EPYC).", "Together these used 69 vCPU-minutes."]}}